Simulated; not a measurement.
{"formula": "GaAlSb2", "space_group": "P-4m2", "property": "a dopant's or impurity's charge states, levels and formation energy", "of": {"defect": "interstitial Pt"}, "series": ["Guests between the atoms in GaAlSb2 (P-4m2)", "Pt between the atoms in different crystals"], "results": {"r²SCAN+rVV10": {"method": {"name": "r²SCAN+rVV10 supercell at one k-point, searched from several starting structures in PBEsol, corrected for its size, and set against HSE06's band edges, with the energies of the states that are stable or nearly so from a larger supercell of 96 atoms at four k-points", "program": "VASP 6.6.1 for the supercells and the alignment of the band edges, and our DFT code for the host's permittivities, gap in HSE06 and competing phases, with our own scripts for the search, the relaxations and the size correction", "known_error": "As it's run here, against 10 measured levels of interstitials (all in Si or Ge), this method was 0.08 eV off on average, or 7% of the gap (18% at worst), where guessing mid-gap is 27% off. Any that it didn't find in the gap (2) count as at its edge. That passed our mark. As it's run here, against 33 measured levels of 4d and 5d metals on a site (21 in Si or Ge), this method was 0.18 eV off on average, or 14% of the gap (35% at worst), and mostly too high, where guessing mid-gap is 26% off. Any that it didn't find in the gap (5) count as at its edge. That passed our mark. The tests of the method as it's run here weren't blind: the calculation, and our rules for which values count, were refined after results on those cases had been seen, though nothing was fitted to them. Formation energies were checked only for 8 interstitial 3d metals in Si, and were 0.43 eV (16%) from measured ones on average, and mostly too low.", "formation_energies": "They are VASP's, all raised by 0.04 eV, which is our DFT code's difference from it on single points at a charge of 0, each with its own elements. That is because VASP's PAW files here are lighter."}, "values": {"host_band_gap_in_HSE06_eV": 1.09, "stable_charges": [0], "further_charges_may_be_stable": true, "transition_levels": [], "formation_energy_with_fermi_level_at_valence_band_top_eV": {"+3": 3.62, "+2": 2.91, "0": 2.67, "-1": 4.14, "-2": 5.3}, "formation_energy_with_fermi_level_in_mid_gap_eV": 2.67, "growth_for_these_energies": {"favours_the_defect": "most", "chemical_potentials_from_elements_at_0_K_eV": {"Pt": -1.91}, "in_equilibrium_with": ["elemental Sb", "solid AlSb from the Materials Project", "solid Pt₂Al₃ from the Materials Project"]}}, "bader_charges": {"method": "Bader's partition of r²SCAN+rVV10's density in our DFT code, on VASP's structures and spins, in units of e. They are usually much smaller than formal charges.", "by_the_cell's_charge": {"0": {"guest": -1.27, "nearest_neighbours": [{"element": "Ga", "count": 1, "mean_charge": 0.44, "in_the_perfect_crystal": 0.4}, {"element": "Al", "count": 2, "mean_charge": 1.91, "in_the_perfect_crystal": 1.84}, {"element": "Sb", "count": 3, "mean_charge": -0.85, "in_the_perfect_crystal": -1.12}]}}}, "second_code": {"method": "Our DFT code repeated the stable states in r²SCAN+rVV10 as single points on VASP's structures and spins, with its own PAW files and its own energies of the elements. It then searched each for a lower electronic state, with the spin free and the atoms held. The structures, the band edges, any change in a larger supercell and any hydrogen-like estimate are taken from the first calculation, so those aren't checked.", "formation_energy_from_the_elements_in_mid_gap": {"VASP_eV": 0.72, "dft_eV": 0.76, "difference_as_percent": 5.5}, "search_by_charge": {"0": "It found no state more than 0.05 eV lower."}}}, "HSE06": {"method": {"name": "HSE06 supercell at one k-point, with the atoms relaxed from where r²SCAN+rVV10 left them after a search in PBEsol, and corrected for its size, with r²SCAN+rVV10's changes of energy in a larger supercell of 96 atoms at four k-points", "program": "Our DFT code, after the semilocal runs in VASP 6.6.1, with our own scripts for the search, the relaxations and the size correction", "known_error": "As it's run here, against 9 measured levels of interstitials (all in Si or Ge), this method was 0.13 eV off on average, or 12% of the gap (28% at worst), where guessing mid-gap is 26% off. Any that it didn't find in the gap (2) count as at its edge. That missed our pass mark, since it lacked over a fifth of the levels. It gave no value for 1 more. As it's run here, against 33 measured levels of 4d and 5d metals on a site (21 in Si or Ge), this method was 0.12 eV off on average, or 10% of the gap (32% at worst), and mostly too high, where guessing mid-gap is 26% off. Any that it didn't find in the gap (6) count as at its edge. That passed our mark. The tests of the method as it's run here weren't blind: the calculation, and our rules for which values count, were refined after results on those cases had been seen, though nothing was fitted to them."}, "values": {"host_band_gap_eV": 1.09, "stable_charges": [0], "further_charges_may_be_stable": true, "transition_levels": []}}, "DD-RSH-CAM": {"method": {"name": "DD-RSH-CAM supercell at one k-point, with the atoms relaxed from where r²SCAN+rVV10 left them after a search in PBEsol, and corrected for its size, with r²SCAN+rVV10's changes of energy in a larger supercell of 96 atoms at four k-points", "program": "Our DFT code, after the semilocal runs in VASP 6.6.1, with our own scripts for the search, the relaxations and the size correction", "known_error": "As it's run here, against 9 measured levels of interstitials (all in Si or Ge), this method was 0.23 eV off on average, or 20% of the gap (54% at worst), and mostly too high, where guessing mid-gap is 26% off. Any that it didn't find in the gap (2) count as at its edge. That missed our pass mark, since it lacked over a fifth of the levels. It gave no value for 1 more. As it's run here, against 31 measured levels of 4d and 5d metals on a site (21 in Si or Ge), this method was 0.17 eV off on average, or 13% of the gap (32% at worst), and mostly too high, where guessing mid-gap is 25% off. Any that it didn't find in the gap (6) count as at its edge. That passed our mark. It gave no value for 2 more. The tests of the method as it's run here weren't blind: the calculation, and our rules for which values count, were refined after results on those cases had been seen, though nothing was fitted to them."}, "values": {"host_band_gap_eV": 1.16, "stable_charges": [0], "further_charges_may_be_stable": true, "transition_levels": []}}}, "agreement": "The functionals r²SCAN+rVV10, HSE06 and DD-RSH-CAM agree that this defect stays neutral, with no donor or acceptor level. Further charges may be stable in each. These results aren't independent: the hybrids start from r²SCAN+rVV10's structures and spins, or from each other's, and try no other charge, and r²SCAN+rVV10 takes HSE06's band edges.", "formation_energy_from_the_elements_in_mid_gap": {"about": "The guest comes from its element at 0 K, and any atom that it replaces returns to its own, so no compound limits their chemical potentials. The Fermi level is in the middle of HSE06's gap, and each method has its own lowest charge there. The elements have r²SCAN's structures and magnetic orders in each method, but for weak moments and moves worth under 0.05 eV, and any change that r²SCAN found in a larger supercell is added in each. Unless it's noted otherwise, the r²SCAN and rev-vdW-DF2 values are VASP's, shifted by our DFT code's difference from it on single points in r²SCAN. The HSE06 value comes from the same code and supercells as its levels, with no dispersion forces. The rev-vdW-DF2 value comes from single points in VASP on r²SCAN's structures and spins, at each charge within 0.5 eV of the lowest in r²SCAN. HSE06's and rev-vdW-DF2's formation energies haven't been checked against measurements. HSE06's value rests on elemental Pt, and a hybrid is poorly suited to a metal with partly filled d bands.", "r²SCAN+rVV10": {"program": "VASP, shifted towards our DFT code", "charge": 0, "energy_eV": 0.76}, "HSE06": {"program": "our DFT code", "charge": 0, "energy_eV": 0.47, "by_charge_with_fermi_level_at_valence_band_top_eV": {"0": 0.47}}, "rev-vdW-DF2": {"program": "VASP, shifted towards our DFT code", "charge": 0, "energy_eV": 0.85}, "agreement": {"on_the_sign": "they agree", "spread_eV": 0.38, "spread_as_percent_of_the_mean_size": 55}}, "explaining_quantities": {"about": "These are for the first supercell, and the charges that came out stable, except those whose energy is only an estimate. Each functional relaxes from the last one's structure, and stops once it's predicted to gain under 8 meV more (16 in r²SCAN, after its first step), so distances may be a few hundredths of an Å off its own minimum, or still the last one's. One k-point can split bonds that should be equal, by as much as 6% for a soft centre in a narrow gap, and so a splitting of that size doesn't show a real distortion. A guest's move off its site may be false too. Orbitals are Kohn–Sham ones at the supercell's one k-point, which misses the band edges, and count from that functional's own valence-band top with no correction for the cell's charge, so they aren't transition levels. The nearest atoms needn't all be bonded.", "host_band_edges_on_r²SCAN+rVV10's_structure_with_the_mean_potentials_aligned": {"r²SCAN+rVV10": {"valence_band_top_eV": 0.0, "conduction_band_bottom_eV": 0.73}, "HSE06": {"valence_band_top_eV": -0.23, "conduction_band_bottom_eV": 0.86}}, "host_static_permittivity_in_r²SCAN_principal_values": [13.6, 13.6, 13.6], "r²SCAN+rVV10": {"moments_and_shares": "within VASP's atomic spheres", "by_charge": {"0": {"no_atom_moved_in_this_functional": true, "nearest_atoms_Å": {"Al": [2.51, 2.53], "Ga": [2.56], "Sb": [2.68, 2.73, 2.74]}, "largest_move_of_a_host_atom_Å": 0.19, "the_cell's_moment_μB": 0, "highest_filled_orbital": {"eV": -0.06, "percent_on_the_guest": 11}, "lowest_empty_orbital": {"eV": 1.29, "percent_on_the_guest": 21}}}}, "HSE06": {"moments_and_shares": "Hirshfeld's and Voronoi's, in our DFT code", "by_charge": {"0": {"nearest_atoms_Å": {"Al": [2.51, 2.53], "Ga": [2.56], "Sb": [2.68, 2.72, 2.73]}, "largest_move_of_a_host_atom_Å": 0.19, "the_cell's_moment_μB": 0, "highest_filled_orbital": {"eV": -0.07, "percent_on_the_guest": 6}, "lowest_empty_orbital": {"eV": 1.7, "percent_on_the_guest": 10}}}}, "DD-RSH-CAM": {"moments_and_shares": "Hirshfeld's and Voronoi's, in our DFT code", "by_charge": {"0": {"nearest_atoms_Å": {"Al": [2.51, 2.53], "Ga": [2.57], "Sb": [2.68, 2.72, 2.73]}, "largest_move_of_a_host_atom_Å": 0.18, "the_cell's_moment_μB": 0, "highest_filled_orbital": {"eV": -0.09, "percent_on_the_guest": 4}, "lowest_empty_orbital": {"eV": 1.72, "percent_on_the_guest": 9}}}}}, "structure": {"host": {"relaxed_in": "r²SCAN+rVV10", "relaxed_by": "our DFT code", "cell": {"a": 4.338, "c": 6.129}, "sites": [["Ga", "1a", 0, 0, 0], ["Al", "1c", 0.5, 0.5, 0.5], ["Sb", "2g", 0, 0.5, 0.2487]], "starting_structure": "an ordered model of a disordered alloy, made by putting other elements into a structure from the Materials Project or the Crystallography Open Database and relaxing it with the learned potential PET-OMat"}, "defect_in_r²SCAN+rVV10": {"supercell_vectors_Å": [[-4.338, -8.677, -6.129], [4.338, -8.677, 6.129], [-8.677, 4.338, 6.129]], "the_16_nearest_atoms_from_the_guest_by_charge_Å": {"0": [["Al", -2.15, 1.07, -0.74], ["Al", 2.18, 1.07, -0.69], ["Ga", -0.02, -1.07, 2.32], ["Sb", 0.05, 1.15, -2.42], ["Sb", -2.33, -1.16, 0.81], ["Sb", 2.33, -1.15, 0.87], ["Sb", 0.01, -3.15, -2.23], ["Ga", -0.02, 3.23, 2.29], ["Al", 2.18, -3.26, -0.71], ["Ga", 0.02, -1.05, -3.85], ["Sb", -2.19, 3.26, 0.77], ["Sb", -0.01, 1.09, 3.85], ["Sb", 2.2, 3.26, 0.83], ["Al", -2.2, -3.28, -0.75], ["Sb", -4.3, 1.06, -2.3], ["Sb", 4.33, 1.1, -2.25]]}}}, "notes": {"on all the methods": ["Charges from +4 to −4 were calculated, in a supercell of 48 atoms whose images lie 11.5 Å apart. There, at one mean-value k-point, away from Γ, VASP relaxed 194 defect structures with PBEsol, and then, with r²SCAN+rVV10, the best at each charge that the defect held. A relaxation stops, often at its first step in the second functional, once it is predicted to gain under 4 meV more in the first or 8 meV in the second (16 after its first step), and that gain is counted. One that runs out of steps may have up to 50 meV left. The size correction (after Kumagai and Oba) uses a static permittivity of 13.6. Of the structures in PBEsol, 132 began from random places, at charges of +3, +2, +1, 0, −1 and −2, and eleven of these came to no usable end. An earlier best structure at each such charge was also relaxed further in PBEsol, towards a tolerance of 0.2 meV. Where PBEsol left other forms near the best there, the lowest few were relaxed in r²SCAN+rVV10 too. Last, five in PBEsol began from the best structure of a nearby charge. That stage, with its finds carried to nearby charges, lowered the first supercell's own state by 0.08 eV at +1. Afterwards the best structure was relaxed again in r²SCAN+rVV10 with another net moment: 0 μB at +2. Such starting structures were picked by the spins that the search, a hybrid or a second code had found in a first pass, by close d orbitals, or by the next charge's new spin. That gave a lower state, in the first supercell by 0.30 eV at +2 (from 2 to 0 μB).", "Only its likeliest places and some random ones were calculated, so a lower one may have been missed.", "A guest that takes a host atom's site, and leaves that atom between the others, can count as this defect too, but the search often misses such forms. The values aren't compared with those of the two as separate defects, which may cost less.", "Only the nearest neighbours are listed, so longer bonds may be left out.", "Every value leaves out spin–orbit coupling, which in r²SCAN+rVV10 narrows the host's gap by 0.21 eV (28%). It is strong in the 5d shell of Pt, so any level or spin that involves that shell is less sure.", "The host was relaxed with its symmetry kept. On a coarser k-mesh that both codes took, VASP's gap with the supercell's PAW files differs from our DFT code's in HSE06 by +0.032 eV (+2.9%), and in DD-RSH-CAM by +0.132 eV (+11.2%). The conduction-band bottom is set by our DFT code's gap, so depths below it from VASP's cells would change by as much against VASP's own.", "DD-RSH-CAM's share of exact exchange comes from the electronic permittivity in r²SCAN, and wasn't made self-consistent. Fitted to the screening in the random-phase approximation on r²SCAN's bands, its inverse range is 1.15 Å⁻¹.", "The search can still miss a lower structure. In 91 settled defects of a random sample, twelve further random starting structures at each charge that they held lowered the least energy at some Fermi level by over 0.1 eV in 11, in r²SCAN's first supercell. The median of those falls was 0.4 eV (17% of the gap), and the largest 1.9 eV. Counting unstable charges too, 27 of 424 states fell by over 0.1 eV. This record's search had one more round than was tested there, and how often that still misses a structure wasn't measured.", "At a charge of +1, the search's last stage replaced its earlier state, for a gain of under 0.5 eV. That earlier state could still be the lower in a larger supercell or a hybrid.", "To scale any error here, 0.1 eV is 9.1% of this crystal's gap in HSE06. The tests and other runs of ours that the methods' notes cite mostly used earlier builds of the programs."], "on r²SCAN+rVV10": ["Aligned by the mean electrostatic potential, HSE06's valence-band top lies 0.23 eV below r²SCAN+rVV10's, and its conduction-band bottom 0.13 eV above r²SCAN+rVV10's, whose gap is 0.73 eV with the supercell's settings. Unless it is said below, a deep level stays put while those edges move, so its depth changes by that edge's shift.", "With r²SCAN+rVV10, VASP also relaxed the states that are stable or nearly so in a larger supercell, of 96 atoms whose images lie 15.0 Å apart, and corrected them likewise. That changed their energies by +0.11 eV at +2, +0.02 eV at +1 and +0.02 eV at 0. In that cell they and the perfect crystal were last relaxed with four k-points in place of one, which by itself changed their energies by up to 0.03 eV, except that a state with a trapped or a widely spread carrier kept one, and takes that change from a state without it. The results include those changes, while the structures are the first cell's. Any other charge takes the change of the nearest one that was repeated. Counting from the valence-band top, the first cell alone gave no level in the gap.", "The defect is neutral at every Fermi level, with no level in the gap. No positive state was found to be stable in the gap (though the crossing (+2/0) lies only 0.12 eV inside the valence band). No negative state was found to be stable in the gap (though the crossing (0/−1) lies only 0.37 eV inside the conduction band).", "At a charge of 0, it has 2 Al at 2.52 Å, 1 Ga at 2.56 Å and 3 Sb at 2.68 to 2.74 Å.", "At a charge of −2 it or the atoms near it can rearrange, but the best such structure that was found misses being stable by 0.44 eV where it comes nearest: it has 2 Al at 2.47 Å, 2 Ga at 2.50 Å and 3 Sb at 2.80 to 2.86 Å, and one Ga atom has moved 1.0 Å towards it.", "These energies put the crystal 4 meV per atom above its competing phases of other formulas, which is within the functional's error, so it is taken as level with them, which narrows the chemical potentials' range or fixes them. From its element at 0 K, whatever else that would form, it costs 1.91 eV less.", "Where Pt has a partly filled d or f shell, its levels are less sure, since r²SCAN misplaces such a shell.", "These further numbers aren't settled. A state at a charge of +1 isn't counted, since a carrier is too loosely held for this method to be trusted on its energy. If it is counted, then by r²SCAN+rVV10's own states, at +4, +3, +2, +1, 0, −1, −2, −3 and −4, (+1/0) lies 0.03 eV above the valence-band top. A carrier in a wide orbital is counted from its band edge there, and moves with it from r²SCAN to HSE06. The energy of so spread a hole depends on the cell. At its one k-point, the perfect crystal's highest filled level lies 0.16 eV below the valence-band top.", "With the Fermi level at the valence-band top, the formation energy is 4.55 eV at a charge of +4, 7.50 eV at −3 and 9.39 eV at −4. By these runs those charges are never stable, and in a larger cell the defect may not keep them.", "At a charge of +3 and +2, where it isn't stable, the last carriers may be the band's own, which only so small a cell holds near the defect.", "The chemical potentials rest on energies at 0 K in r²SCAN+rVV10, by our DFT code, of the elements, the host and any competing phases, each relaxed within its symmetry and searched for lower magnetic states in small cells. Those phases were picked from lists of known and predicted crystals by earlier calculations and learned potentials' estimates, so one may have been missed. Unmeasured cells that seem to be only the host with a little of the guest weren't counted."], "on HSE06": ["Our DFT code then relaxed the perfect cell and eleven of the defect's structures in HSE06, on the same lattice but without dispersion forces. The perfect cell's atoms moved by up to 0.01 Å, which gained 0.00 eV, and the defect's structures were given the same moves beforehand. The valence-band top and the gap of 1.09 eV are HSE06's by our DFT code for the crystal's own cell, whose atoms were relaxed likewise, but on a k-mesh and with its symmetry kept. That hardly changed the gap.", "At each structure's end our DFT code searched for a lower electronic state, with the net spin free. The atoms were held in that search, so it can miss a state that is lower only once they have moved. For the states that count it found none more than 0.03 eV lower.", "With r²SCAN+rVV10, VASP also relaxed the states that are stable or nearly so in a larger supercell, of 96 atoms whose images lie 15.0 Å apart, and corrected them likewise. That changed their energies by +0.11 eV at +2, +0.02 eV at +1 and +0.02 eV at 0. In that cell they and the perfect crystal were last relaxed with four k-points in place of one, which by itself changed their energies by up to 0.03 eV, except that a state with a trapped or a widely spread carrier kept one, and takes that change from a state without it. HSE06 wasn't run in that cell, and its energies at those charges are given the same changes. Any other charge takes the change of the nearest one that was repeated.", "The defect is neutral at every Fermi level, with no level found in the gap. No positive state was found to be stable in the gap (though the crossing (+2/0) lies only 0.04 eV inside the valence band). No negative state was found to be stable in the gap (though the crossing (0/−1) lies only 0.46 eV inside the conduction band).", "Counting from the valence-band top, the study from r²SCAN+rVV10's energies, in the same gap, has no level in the gap.", "At a charge of 0, it has 2 Al at 2.52 Å, 1 Ga at 2.56 Å and 3 Sb at 2.68 to 2.73 Å.", "At a charge of −2 it can rearrange, but the best such structure that was found misses being stable by 0.56 eV where it comes nearest: it has 2 Al at 2.47 Å, 2 Ga at 2.50 Å and 3 Sb at 2.79 to 2.85 Å, and one Ga atom has moved 1.0 Å towards it.", "The defect's own relaxation in HSE06 gained 0.01 eV at +4, 0.01 eV at +3, 0.01 eV at +2, 0.01 eV at 0, 0.01 eV at −1, 0.01 eV at −2, 0.01 eV at −3 and 0.02 eV at −4.", "Where Pt has a partly filled d or f shell, its levels are less sure, since its starting structures and spins come from semilocal functionals, and a hybrid too can misplace such a shell.", "These further numbers aren't settled. A state at a charge of +1 isn't counted, since a carrier is held only weakly or loosely, and a distortion that wasn't calculated might trap it. If it is counted, then by HSE06's own states, at +4, +3, +2, +1, 0, −1, −2, −3 and −4, (+1/0) lies 0.12 eV above the valence-band top. The energy of so spread a hole depends on the cell. At its one k-point, the perfect crystal's highest filled level lies 0.19 eV below the valence-band top, and the hole gains up to 0.09 eV by exchange with itself."], "on DD-RSH-CAM": ["Our DFT code then relaxed the perfect cell and eleven of the defect's structures in DD-RSH-CAM, on the same lattice but without dispersion forces. The perfect cell's atoms moved by up to 0.02 Å, which gained 0.02 eV, and the defect's structures were given the same moves beforehand. The valence-band top and the gap of 1.16 eV are DD-RSH-CAM's by our DFT code for the crystal's own cell, whose atoms were relaxed likewise, but on a k-mesh and with its symmetry kept. That narrowed the gap by 0.01 eV. DD-RSH-CAM's share of exact exchange falls from 100% at short range to 8% at long range, which is the inverse of the crystal's electronic permittivity, and is half way between at 0.4 Å.", "At each structure's end our DFT code searched for a lower electronic state, with the net spin free. The atoms were held in that search, so it can miss a state that is lower only once they have moved. For the states that count it found none more than 0.03 eV lower.", "With r²SCAN+rVV10, VASP also relaxed the states that are stable or nearly so in a larger supercell, of 96 atoms whose images lie 15.0 Å apart, and corrected them likewise. That changed their energies by +0.11 eV at +2, +0.02 eV at +1 and +0.02 eV at 0. In that cell they and the perfect crystal were last relaxed with four k-points in place of one, which by itself changed their energies by up to 0.03 eV, except that a state with a trapped or a widely spread carrier kept one, and takes that change from a state without it. DD-RSH-CAM wasn't run in that cell, and its energies at those charges are given the same changes. Any other charge takes the change of the nearest one that was repeated.", "The defect is neutral at every Fermi level, with no level found in the gap. No positive state was found to be stable in the gap (though the crossing (+2/0) lies only 0.01 eV inside the valence band). No negative state was found to be stable in the gap (though the crossing (0/−1) lies only 0.40 eV inside the conduction band).", "Counting from the valence-band top, the study from r²SCAN+rVV10's energies, in HSE06's gap of 1.1 eV, has no level in the gap.", "At a charge of 0, it has 2 Al at 2.52 Å, 1 Ga at 2.57 Å and 3 Sb at 2.68 to 2.73 Å.", "At a charge of −2 it can rearrange, but the best such structure that was found misses being stable by 0.46 eV where it comes nearest: it has 2 Al at 2.47 Å, 2 Ga at 2.50 Å and 3 Sb at 2.79 to 2.84 Å, and one Ga atom has moved 1.0 Å towards it.", "In DD-RSH-CAM some of the charge is in a band at a charge of −3, so that state is left out.", "The defect's own relaxation in DD-RSH-CAM gained 0.01 eV at +4, 0.01 eV at +3, 0.01 eV at +2, 0.01 eV at 0, 0.02 eV at −1, 0.01 eV at −2 and 0.02 eV at −4.", "Where Pt has a partly filled d or f shell, its levels are less sure, since its starting structures and spins come from semilocal functionals, and a hybrid too can misplace such a shell.", "These further numbers aren't settled. A state at a charge of +1 isn't counted, since a carrier is held only weakly or loosely, and a distortion that wasn't calculated might trap it. If it is counted, then by DD-RSH-CAM's own states, at +4, +3, +2, +1, 0, −1, −2, −3 and −4, (+1/0) lies 0.14 eV above the valence-band top. The energy of so spread a hole depends on the cell. At its one k-point, the perfect crystal's highest filled level lies 0.19 eV below the valence-band top, and the hole gains up to 0.14 eV by exchange with itself."]}, "run_times": ["HSE06 single point, with a search for lower states, in our DFT code (48 atoms): 322 s on 8 vCPUs (Intel Xeon).", "HSE06 relaxation, with a search for lower states, in our DFT code, 12 runs (48 to 49 atoms): 96 to 1,083 s each on 8 vCPUs (AMD EPYC, Intel Xeon).", "HSE06 band edges of the host in our DFT code, 2 runs (4 atoms): 9 to 13 s each on 16 vCPUs (AMD EPYC, Intel Xeon).", "HSE06 relaxation of the host's own cell in our DFT code (4 atoms): 20 s on 8 vCPUs (Intel Xeon).", "DD-RSH-CAM single point, with a search for lower states, in our DFT code (48 atoms): 326 s on 8 vCPUs (Intel Xeon).", "DD-RSH-CAM relaxation, with a search for lower states, in our DFT code, 12 runs (48 to 49 atoms): 146 to 2,190 s each on 8 vCPUs (AMD EPYC, Intel Xeon).", "DD-RSH-CAM band edges of the host in our DFT code, 2 runs (4 atoms): 12 s each on 16 vCPUs (AMD EPYC).", "DD-RSH-CAM relaxation of the host's own cell in our DFT code (4 atoms): 11 s on 8 vCPUs (AMD EPYC).", "HSE06 single point of a reference in our DFT code (1 atoms): 9 s on 8 vCPUs (AMD EPYC).", "r²SCAN+rVV10 single point, with a search for lower states, in our DFT code, 2 runs (48 to 49 atoms): 110 to 143 s each on 8 vCPUs (AMD EPYC, Intel Xeon).", "r²SCAN+rVV10 single point of a reference in our DFT code (1 atoms): 4 s on 8 vCPUs (AMD EPYC)."]}